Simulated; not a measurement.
{"formula": "Ag3In2(AsO4)3", "space_group": "C2/c", "property": "refractive index and optical absorption", "method": {"name": "r²SCAN by independent particles, moved to HSE06's gap, without excitons, local fields, phonons or spin–orbit coupling", "program": "dft", "known_error": "In our tests on 54 crystals with direct gaps over 1.2 eV, it missed the refractive index measured below the gap by 3% on average, while Abbe numbers were about a quarter too high, and absorption near the edge was often only half the measured."}, "notes": ["The onsets share the error of HSE06's gap. In our tests on 80 compounds of Cu or Ag, HSE06 missed the measured gap by 0.35 eV on average, and was usually too narrow.", "The remaining notes are on the crystal's structure and ground state.", "r²SCAN puts Cu's and Ag's filled d levels too high, so such a compound's gap is typically 0.8 to 1.5 eV too narrow, and can close."], "caution": "Some of these results are doubtful; see the notes after them.", "structure": {"cell": {"a": 12.744, "b": 13.295, "c": 6.879, "beta": 113.31}, "sites": [["Ag", "4a", 0, 0, 0], ["Ag", "4e", 0, 0.2197, 0.25], ["Ag", "4e", 0, 0.481, 0.25], ["In", "8f", 0.2219, 0.3437, 0.1425], ["As", "4e", 0, 0.7748, 0.25], ["As", "8f", 0.2398, 0.397, 0.6342], ["O", "8f", 0.0483, 0.2997, 0.9674], ["O", "8f", 0.0986, 0.1457, 0.727], ["O", "8f", 0.1262, 0.0743, 0.3237], ["O", "8f", 0.1605, 0.4969, 0.1187], ["O", "8f", 0.1712, 0.335, 0.4029], ["O", "8f", 0.2343, 0.3224, 0.833]], "relaxed_in": "r²SCAN", "starting_structure": "a guess, made by putting other elements into another crystal's structure, and relaxing or resizing it with learned potentials"}, "values": {"refractive_index_at_long_wavelengths": 1.91, "electronic_permittivity": 3.64, "refractive_index_at_589_nm": 1.97, "refractive_index_at_589_nm_by_polarisation": {"nearly perpendicular to the ab plane": 1.94, "along b": 1.97, "at 3° from a": 2.0}, "birefringence_at_long_wavelengths": 0.041, "birefringence_at_589_nm": 0.054, "abbe_number": null, "onset_of_direct_absorption_at_1_per_μm_eV": 2.7, "onset_above_band_gap_eV": 0.81, "onset_of_direct_absorption_at_10_per_μm_eV": 4.86, "direct_absorption_at_589_nm_per_μm": 0.2, "efficiency_of_an_ideal_solar_cell_0.5_μm_thick_by_direct_absorption_percent": 9.5}, "ground_state": {"method": "r²SCAN", "program": "dft", "energy_above_hull_meV_per_atom": 0, "magnetic_order": "none"}, "notes_on_the_results": {"notes": ["Every transition is moved up by 1.22 eV, which makes the least direct gap 1.93 eV, as in HSE06. The band gap in HSE06 is 1.89 eV, and without phonons nothing is absorbed between the two.", "The transition across r²SCAN's least direct gap, at Γ, is forbidden or nearly so: its Kane energy 2|p|²/m is under 0.01 eV. The first transition at that point whose mean Kane energy is 1 eV or more lies 2.42 eV higher.", "Direct absorption that is under 1 per μm, but can still matter in a thick piece, begins at the least direct gap of 1.93 eV.", "Some polarisation reaches 1 per μm at 2.52 eV, and at 2.88 eV all of them do, a spread of 0.36 eV. The first polarisation lies along b and the last perpendicular to the ab plane, 90° apart.", "Light of 589 nm lies above the direct gap, so the index there is the real part of a complex one, which we haven't tested and which can change fast with the wavelength. The mean index rises by 0.0410 from 656 to 486 nm, for an Abbe number of 23.7, which doesn't count, since the crystal absorbs at or near those wavelengths.", "Sunlight (AM1.5G) offers 17.3 mA/cm² above the band gap of 1.89 eV, of which a film 500 nm thick on a mirror, with no reflection at its front, absorbs 6.6. With only the radiative loss of a perfect absorber with that gap, a film's efficiency would be 9.5%. That is as uncertain as the absorption near the edge.", "The shift exceeds the gap that it corrects, so the strength of the absorption near the edge is uncertain."]}, "run_times": {"this_property": ["HSE06 single point with band energies (40 atoms, 36 k-points, bands at 5 k-points): 88 s on 32 vCPUs (Intel Xeon).", "r²SCAN single point with independent-particle optics (40 atoms, 75 k-points, 316 bands, k·p interpolation between the k-points): 2.1 min on 16 vCPUs (Intel Xeon).", "r²SCAN single point with independent-particle optics (40 atoms, 75 k-points, 1 k-point for the optics, 51 empty bands): 51 s on 16 vCPUs (Intel Xeon).", "Together these used 94 vCPU-minutes."]}}